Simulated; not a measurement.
{"formula": "CsK2Ca2Cl7", "space_group": "I4/mmm", "property": "relaxed structure and formation energy", "method": {"name": "r²SCAN+rVV10", "program": "dft"}, "notes": ["A learned potential took the relaxation's first steps, and DFT finished it. No distortion of lower symmetry was looked for, except any that an order of spins or orbitals brings, so the crystal may be unstable against one.", "The hull is built from a list of measured and predicted phases of these elements, in the same method. Most of those were relaxed by a learned potential and then loosely by DFT, which in a few left the potential's cell as it was.", "A label such as Cl1 counts that element's sites, in the structure's order.", "The formation energy is relative to bcc Cs, bcc K, fcc Ca and Cl₂ molecules.", "Our list of phases has no other structure of this formula, so none was compared.", "The gap of a halide in r²SCAN+rVV10 is typically 25 to 35% too narrow, by our tests."], "values": {"formation_energy_eV_per_atom": -2.566, "energy_above_hull_meV_per_atom": 34, "cohesive_energy_eV_per_atom": 3.92, "band_gap_eV": 5.65, "gap_is_direct": false, "least_direct_gap_eV": 5.78, "density_g_per_cm3": 2.4, "volume_Å3_per_atom": 31.06, "magnetic_order": "none", "dimensions_of_bonding": 3, "is_polar": false, "nearest_neighbours_Å": {"Ca–Cl": 2.64, "K–Cl": 3.01, "Cs–Cl": 3.76}, "neighbours": {"Cs": "12 Cl at 3.76 Å [CsCl₁₂ cuboctahedron]", "K": "9 Cl (1 at 3.01, 4 at 3.41 and 4 at 3.81 Å)", "Ca": "6 Cl (1 at 2.64, 4 at 2.66 and 1 at 2.73 Å) [CaCl₆ octahedron]", "Cl1": "2 Ca at 2.73 Å (180° apart) and 4 Cs at 3.76 Å", "Cl2": "1 Ca at 2.64 Å and 5 K (1 at 3.01 and 4 at 3.81 Å)", "Cl3": "2 Ca at 2.66 Å (177° apart), 2 K at 3.41 Å and 2 Cs at 3.76 Å"}, "lowest_mixture_of_other_formulas": [{"formula": "CsCaCl3", "space_group": "Pm-3m", "share_of_atoms": 0.417, "formation_energy_eV_per_atom": -2.691, "structure_is_from": "the Materials Project"}, {"formula": "KCaCl3", "space_group": "Cmcm", "share_of_atoms": 0.417, "formation_energy_eV_per_atom": -2.634, "structure_is_by_analogy": true}, {"formula": "KCl", "space_group": "Fm-3m", "share_of_atoms": 0.167, "formation_energy_eV_per_atom": -2.288, "structure_is_from": "the Materials Project"}], "energy_above_that_mixture_meV_per_atom": 34}, "structure": {"cell": {"a": 5.323, "c": 26.316}, "sites": [["Cs", "2a", 0, 0, 0], ["K", "4e", 0, 0, 0.1817], ["Ca", "4e", 0, 0, 0.3964], ["Cl", "2b", 0, 0, 0.5], ["Cl", "4e", 0, 0, 0.296], ["Cl", "8g", 0, 0.5, 0.101]], "relaxed_in": "r²SCAN+rVV10", "before_relaxation": {"source": "a calculated one, made by putting other elements into a structure from the Materials Project or the Crystallography Open Database and relaxing it with the learned potential PET-OMat", "space_group": "I4/mmm", "cell": {"a": 5.428, "c": 26.806}, "sites": [["Cs", "2a", 0, 0, 0], ["K", "4e", 0, 0, 0.1833], ["Ca", "4e", 0, 0, 0.3965], ["Cl", "2b", 0, 0, 0.5], ["Cl", "4e", 0, 0, 0.297], ["Cl", "8g", 0, 0.5, 0.1019]]}}, "notes_on_the_results": {"notes": ["Through its 6 Cl, Ca shares corners with 5 Ca (Ca–Cl–Ca 177 to 180°). That count leaves out Cs and K.", "No moments survive from a start with parallel spins.", "The band gap is indirect, from the zone-boundary point k = (0.5, 0.5, 0) to Γ. The least direct gap lies at Γ. Here k is in the reciprocal axes of the conventional cell."], "on_the_method": {"known_error": "On compounds with a large volume per atom in our tests, it missed measured formation enthalpies by 0.06 eV per atom and volumes by 1.7% on average. Its competing phases and elements may have used any of our builds. Put on one zero, their energies agreed within 0.13 meV per atom in nine of ten, but about one magnetic run in fifty ended in another state."}}, "run_times": {"relaxation_and_ground_state": ["The learned potential PET-MAD, first guess at the structure, which DFT may not use (12 atoms): 11 s on 4 vCPUs (AMD EPYC).", "r²SCAN+rVV10 single point, 2 runs (12 atoms): 8 s (25 k-points, spin-polarised) and 8 s (100 k-points) on 4 vCPUs.", "r²SCAN+rVV10 relaxation (12 atoms, 25 k-points, 5 steps): 11 s on 4 vCPUs (AMD EPYC).", "r²SCAN+rVV10 single point with band energies (12 atoms, 25 k-points, bands at 32 k-points): 5 s on 16 vCPUs (AMD EPYC).", "r²SCAN+rVV10 single point with band energies (12 atoms, 25 k-points, bands at 7 k-points): 5 s on 4 vCPUs (AMD EPYC).", "Together these used 4.2 vCPU-minutes."]}}